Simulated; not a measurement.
{"formula": "K2US3", "space_group": "C2/m", "property": "relaxed structure and formation energy", "method": {"name": "r²SCAN+rVV10", "program": "dft", "known_error": "On compounds of Pa to Cm in our tests, with or without rVV10, it missed over 50 measured formation enthalpies by 0.07 to 0.08 eV per atom and 147 volumes by 2.2% on average. Its competing phases and elements may have used any of our builds. Put on one zero, their energies agreed within 0.13 meV per atom in nine of ten, but about one magnetic run in fifty ended in another state."}, "notes": ["A learned potential took the relaxation's first steps, and DFT finished it. No distortion of lower symmetry was looked for, except any that an order of spins or orbitals brings, so the crystal may be unstable against one.", "The values with spin–orbit coupling rest on a further run, with no atom moved and the spins started along c. All the others leave it out. With Pa to Cm we haven't tested the coupling's effect on the formation energy against measurement, and it can differ much between functionals and between programs.", "The hull is built from a list of measured and predicted phases of these elements, in the same method. Most of those were relaxed by a learned potential and then loosely by DFT, which in a few left the potential's cell as it was.", "In our tests the cohesive energies of Th to Cm missed by up to 1 eV per atom.", "A label such as K1 counts that element's sites, in the structure's order.", "The formation energy is relative to bcc K, α-U and orthorhombic S₈.", "Our list of phases has no other structure of this formula, so none was compared.", "A partly filled 5f shell has several states in r²SCAN, and a calculation can end in one that is up to 0.1 eV per atom above the lowest, with another gap and another ranking of the magnetic orders.", "The moments on uranium are the spins alone, without the orbital moment, which opposes the spin and is usually as large or larger. The real moments on uranium, and their order, may be quite different, or they may vanish.", "Uranium has no stable isotope, so this crystal is radioactive.", "Its two gaps alone don't show whether spin–orbit coupling has inverted the bands.", "r²SCAN+rVV10 can give a metal moments that are too large, or that the real one lacks, and can choose the wrong order."], "caution": "Some of these results are doubtful; see the notes after them.", "structure": {"cell": {"a": 7.228, "b": 12.497, "c": 7.642, "beta": 108.55}, "sites": [["K", "2a", 0, 0, 0], ["K", "2d", 0, 0.5, 0.5], ["K", "4g", 0, 0.3456, 0], ["U", "4h", 0, 0.1677, 0.5], ["S", "4i", 0.1982, 0, 0.7061], ["S", "8j", 0.2424, 0.1866, 0.2905]], "relaxed_in": "r²SCAN+rVV10", "before_relaxation": {"source": "a calculated one, made by putting other elements into a structure from the Materials Project or the Crystallography Open Database and relaxing it with the learned potential PET-OMat", "space_group": "C2/m", "cell": {"a": 7.275, "b": 12.581, "c": 7.768, "beta": 108.45}, "sites": [["K", "2a", 0, 0, 0], ["K", "2d", 0, 0.5, 0.5], ["K", "4g", 0, 0.3444, 0], ["U", "4h", 0, 0.1676, 0.5], ["S", "4i", 0.1934, 0, 0.7035], ["S", "8j", 0.2422, 0.1883, 0.2949]]}}, "values": {"formation_energy_eV_per_atom": -1.746, "energy_above_hull_meV_per_atom": 0, "cohesive_energy_eV_per_atom": 4.59, "band_gap_eV": 0.0, "states_at_fermi_level_per_eV_per_atom": 0.14, "unenhanced_sommerfeld_coefficient_mJ_per_K2_per_mol_of_atoms": 0.33, "density_g_per_cm3": 4.19, "volume_Å3_per_atom": 27.27, "magnetic_order": "ferromagnetic", "kind_of_order_is_decided_in_this_method": false, "net_moment_μB_per_formula_unit": 2.0, "formation_energy_with_spin_orbit_eV_per_atom": -1.756, "band_gap_with_spin_orbit_eV": 0.12, "dimensions_of_bonding": 3, "is_polar": false, "nearest_neighbours_Å": {"U–S": 2.73, "K–S": 3.02}, "neighbours": {"K1": "6 S (2 at 3.02 and 4 at 3.31 Å) [KS₆ octahedron, angles 77 to 103°]", "K2": "6 S (2 at 3.07 and 4 at 3.09 Å) [KS₆ octahedron, angles 82 to 98°]", "K3": "6 S (2 at 3.08, 2 at 3.23 and 2 at 3.34 Å) [KS₆ octahedron, angles 76 to 107°]", "U": "6 S (4 at 2.73 and 2 at 2.74 Å) [US₆ octahedron, angles 80 to 96°]", "S1": "2 U at 2.74 Å (100° apart) and 4 K (1 at 3.02, 1 at 3.07 and 2 at 3.23 Å)", "S2": "2 U at 2.73 Å (99° apart) and 4 K at 3.08 to 3.34 Å"}, "shortest_distances_of_other_pairs_Å": {"K–K": 3.86}, "lowest_mixture_of_other_formulas": [{"formula": "K3US4", "space_group": "P2/c", "share_of_atoms": 0.667, "formation_energy_eV_per_atom": -1.636, "structure_is_from": "Alexandria"}, {"formula": "KUS2", "space_group": "R-3m", "share_of_atoms": 0.333, "formation_energy_eV_per_atom": -1.777, "structure_is_from": "Alexandria"}], "energy_above_that_mixture_meV_per_atom": -63}, "notes_on_the_results": {"notes": ["The states at the Fermi level are averaged over about 0.1 eV. Its bands overlap so little that this average may be what gives it most of them, so they and the Sommerfeld coefficient are only rough.", "Through its 6 S, U shares edges with 3 U. That count leaves out K.", "The relaxed crystal is itself among the listed phases, one built by analogy with a form of Na₂US₃.", "The magnetic order is undecided, since the lowest states are too close to rank with confidence.", "Any gap is under 0.05 eV, as the valence and conduction bands touch or nearly do. r²SCAN puts the filled 5f levels of uranium too high and the empty ones too low, which can close a gap, and then makes its magnetic order unreliable.", "Its bands, in r²SCAN+rVV10, touch or overlap only slightly, and that functional can close a real gap."]}, "run_times": {"relaxation_and_ground_state": ["The learned potential PET-OMat, first guess at the structure, which DFT may not use (12 atoms): 10 s on 4 vCPUs (AMD EPYC).", "r²SCAN+rVV10 single point (12 atoms, 30 k-points, spin-polarised): 93 s on 4 vCPUs (Intel Xeon).", "r²SCAN+rVV10 single point, 6 runs (spin-polarised): from 16 s (12 atoms, 4×4×4 k-mesh, light settings) to 65 s (24 atoms, 32 k-points, light settings) on 16 vCPUs, summing to 4.3 min.", "r²SCAN+rVV10 relaxation (12 atoms, 63 k-points, spin-polarised, 6 steps): 2.2 min on 16 vCPUs (AMD EPYC).", "r²SCAN+rVV10 single point, 11 runs (spin-polarised): from 9 s (24 atoms, 32 k-points, light settings) to 35 s (48 atoms, 16 k-points, light settings) on 16 vCPUs, summing to 3.2 min.", "r²SCAN+rVV10 single point (12 atoms, 63 k-points, light settings): 15 s on 4 vCPUs (Intel Xeon).", "r²SCAN+rVV10 single point with band energies, 3 runs (12 atoms, 120 k-points, spin-polarised): from 32 s (bands at 5 k-points) to 60 s (bands at 211 k-points) on 16 vCPUs (AMD EPYC), summing to 2.2 min.", "r²SCAN+rVV10 single point with density of states (12 atoms, 63 k-points, 504-point k-mesh for the density of states, spin-polarised): 26 s on 16 vCPUs (AMD EPYC).", "r²SCAN+rVV10+SOC single point with density of states (12 atoms, 63 k-points, 504-point k-mesh for the density of states): 2.9 min on 16 vCPUs (AMD EPYC).", "r²SCAN+rVV10+SOC single point with band energies, 2 runs (12 atoms, 63 k-points): 24 s (with a search for the band edges over many further k-points) and 41 s (bands at 16 k-points) on 16 vCPUs.", "Together these used 4.5 vCPU-hours."]}}